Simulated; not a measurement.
{"formula": "Ba2MnO3", "space_group": "C2/c", "property": "surface energy and band edges", "of": {"face": "(0 1 0)", "termination": "2 Ba, with 2 O at 0.38 Å beneath it as cut"}, "method": {"name": "r²SCAN+U (U = 1.7 eV on Mn) on a slab, with HSE06 for the band edges that are marked so", "program": "dft", "known_error": "Magnets with a gap are untested, and on ten faces of other crystals ionisation energies were on average 0.8 eV too low in r²SCAN and 0.4 eV off in HSE06, and up to 1.7 and 1.1 too low. No slab in those tests had a U."}, "notes": ["The slab was started in the crystal's magnetic order, and no other was tried at the face.", "The band edges are the crystal's own, and leave out the face's states in the gap.", "The moments are sizes, for each element's outermost atoms, however deep those lie. Each is within a sphere whose radius is about 0.4 of its atom's shortest bond, so a change in that bond at the face changes the value by that alone.", "The cut breaks 16.3 Ba–O (2.69 to 2.81 Å) bonds per nm², for the two new faces together.", "With a U, the d or f electrons at a face may have several states, and no other was sought.", "The slab is bare and stoichiometric. A learned potential (PET-OMat) chose its cut and starting positions, from which r²SCAN+U relaxed it, with its middle held. A reconstruction may have been missed.", "The remaining notes are on the crystal's structure and ground state.", "A measured crystal that otherwise matches it is reported with a distortion to a lower symmetry, which the calculated one lacks.", "In our tests on oxides of divalent Mn or Ni, the gap in r²SCAN with a U was mostly too narrow, by up to 1.8 eV.", "r²SCAN+U can choose the wrong magnetic order, or give one to a crystal that really has none."], "values": {"surface_energy_J_per_m2": 0.65, "ionisation_energy_eV": 2.14, "electron_affinity_eV": -0.6, "ionisation_energy_hse06_eV": 2.61, "electron_affinity_hse06_eV": -0.88, "filled_surface_states_above_valence_top_eV": 0.34, "tensile_surface_stress_averaged_over_directions_N_per_m": 1.4, "outer_atoms_move_out_from_slab_middle_A": {"Ba": -0.1}, "moment_within_spheres_of_topmost_atoms_μB": {"Mn": 3.83}, "their_moment_within_spheres_in_the_crystal_μB": {"Mn": 3.85}}, "structure": {"cell": {"a": 5.825, "b": 11.6, "c": 12.696, "beta": 93.76}, "sites": [["Ba", "8f", 0.2292, 0.2056, 0.3498], ["Ba", "8f", 0.2353, 0.1052, 0.9262], ["Mn", "8f", 0.2156, 0.4967, 0.8323], ["O", "4e", 0, 0.005, 0.25], ["O", "4e", 0, 0.3929, 0.25], ["O", "8f", 0.1842, 0.3268, 0.8683], ["O", "8f", 0.2276, 0.0979, 0.5357]], "relaxed_in": "r²SCAN+U (U = 1.7 eV on Mn)", "starting_structure": "a measured one from the Crystallography Open Database", "slab": {"atoms": 72, "thickness_A": 17.4, "surface_cell": {"a": 5.83, "b": 12.7, "gamma": 86.2}}}, "ground_state": {"method": "r²SCAN+U", "program": "dft", "energy_above_hull_meV_per_atom": 0, "magnetic_order": "antiferromagnetic"}, "notes_on_the_results": {"notes": ["The slab's lowest empty level lies 1.3 eV below the crystal's conduction band. It isn't counted as a state of the face, since it is bound by under 0.7 eV, if at all, and so probably spreads into the vacuum.", "Another cut of this face gives 0.78 J/m².", "The remaining notes are on the crystal's structure and ground state.", "The crystal's relaxation began in space group Cc with 24 atoms in the primitive cell, and ended within 0.03 Å of the higher symmetry of space group C2/c."]}, "run_times": {"this_property": ["The learned potential PET-OMat, first guess at the structure, which DFT may not use (24 atoms): 9 s on 4 vCPUs (Intel Xeon).", "The learned potential PET-OMat, screening and relaxations of candidate slabs, 4 runs: from 74 s (at most 96 atoms, 1 face) to 11 min (at most 96 atoms, 16 faces) on 16 vCPUs (AMD EPYC), summing to 18 min.", "r²SCAN+U relaxation in a fixed cell, 8 runs (spin-polarised, cell with vacuum): from 34 s (24 atoms, 9 k-points, 6 steps) to 6.7 min (144 atoms, 4 k-points, 6 steps) on 16 vCPUs (AMD EPYC), summing to 19 min.", "r²SCAN+U single point, 15 runs (spin-polarised): from 15 s (24 atoms, 6 k-points, cell with vacuum) to 4.1 min (144 atoms, 4 k-points, cell with vacuum) on 16 vCPUs (AMD EPYC), summing to 15 min.", "r²SCAN+U single point with band energies, 5 runs (spin-polarised): from 18 s (24 atoms, 24 k-points, bands at 1 k-point) to 13 min (144 atoms, 4 k-points, bands at 12 k-points, cell with vacuum) on 16 vCPUs (AMD EPYC), summing to 26 min.", "HSE06 single point with band energies (24 atoms, 24 k-points, bands at 1 k-point, spin-polarised): 1.7 min on 16 vCPUs (AMD EPYC).", "HSE06 single point, 4 runs (spin-polarised, cell with vacuum): from 70 s (24 atoms, 6 k-points) to 5.5 min (96 atoms, 2 k-points) on 16 vCPUs (AMD EPYC), summing to 11 min.", "Together these used 24 vCPU-hours.", "These runs were for 4 cuts of its faces together."]}}